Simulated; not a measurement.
{"formula": "Y2BiFeO7", "space_group": "Imma", "property": "infrared spectrum", "method": {"name": "r²SCAN+U (U = 2.5 eV on Fe), from the harmonic vibrations at Γ and the Born charges, with those charges from Berry phases, and with the electronic permittivity in HSE06", "program": "dft", "known_error": "In our tests of r²SCAN on 200 measured infrared and Raman lines of 41 crystals, half of the frequencies were within 1.6% and nine in ten within 7%, soft ones worst, but no intensity was compared with a measurement; none of those tests was on a magnet."}, "notes": ["In our tests HSE06's electronic permittivity was 5% below the measured one in MnO, and 7 to 25% below PBEsol+U's in four oxides.", "By symmetry, the optical modes are 6Ag + 3B1g + 6B2g + 6B3g, seen in Raman spectra alone; 13B1u + 11B2u + 11B3u, seen in infrared spectra alone; and 7Au, seen in neither.", "Only a few kinds of bond are examined in naming a mode's motion, so it may also stretch others.", "The lines are at their harmonic, transverse frequencies, and a negative one is imaginary. Stability away from Γ wasn't calculated. Intensities are areas, averaged over directions and for a mole of the formula as it's written. A relative one has the largest as 100, and is null where symmetry forbids the line. Brackets give the direction of the field that is absorbed. Only the main shares of the kinetic energy are given.", "The values leave out spin–orbit coupling.", "The remaining notes are on the crystal's structure and ground state.", "In our tests on oxides, the gap in r²SCAN with a U missed measured ones by 0.5 eV on average, and was about as often too wide as too narrow.", "r²SCAN+U can choose the wrong magnetic order, or give one to a crystal that really has none."], "caution": "Some of these results are doubtful; see the notes after them.", "values": {"infrared_active_lines": 35, "strongest_line_cm-1": null, "as_calculated_for_the_unstable_structure": {"strongest_line_cm-1": 342, "its_intensity_km_per_mol": 1749, "total_intensity_km_per_mol": 9980, "highest_polar_longitudinal_frequency_cm-1": 672, "lines": [{"frequency_cm-1": -56, "symmetry": "B2u (∥ b)", "relative_intensity": 4, "raman_active": false, "kinetic_energy": "Y 90%"}, {"frequency_cm-1": 65, "symmetry": "B1u (∥ c)", "relative_intensity": 10, "raman_active": false, "kinetic_energy": "Y 76%"}, {"frequency_cm-1": 78, "symmetry": "B2u (∥ b)", "relative_intensity": 4, "raman_active": false, "kinetic_energy": "Y 52%, Bi 43%"}, {"frequency_cm-1": 81, "symmetry": "Au", "relative_intensity": null, "raman_active": false, "kinetic_energy": "Y 98%"}, {"frequency_cm-1": 104, "symmetry": "Au", "relative_intensity": null, "raman_active": false, "kinetic_energy": "Bi 62%, Y 29%"}, {"frequency_cm-1": 118, "symmetry": "B3u (∥ a)", "relative_intensity": 1, "raman_active": false, "kinetic_energy": "Y 89%"}, {"frequency_cm-1": 119, "symmetry": "B1u (∥ c)", "relative_intensity": 0, "raman_active": false, "kinetic_energy": "Bi 39%, Y 37%"}, {"frequency_cm-1": 128, "symmetry": "B1u (∥ c)", "relative_intensity": 3, "raman_active": false, "kinetic_energy": "O 38%, Y 29%, Bi 29%"}, {"frequency_cm-1": 130, "symmetry": "B2u (∥ b)", "relative_intensity": 0, "raman_active": false, "kinetic_energy": "Bi 71%"}, {"frequency_cm-1": 145, "symmetry": "B3u (∥ a)", "relative_intensity": 0, "raman_active": false, "kinetic_energy": "Y 54%, Fe 33%"}, {"frequency_cm-1": 155, "symmetry": "B3u (∥ a)", "relative_intensity": 0, "raman_active": false, "kinetic_energy": "Fe 54%, Bi 24%"}, {"frequency_cm-1": 162, "symmetry": "Au", "relative_intensity": null, "raman_active": false, "kinetic_energy": "Y 39%, Fe 37%, Bi 19%"}, {"frequency_cm-1": 164, "symmetry": "B2u (∥ b)", "relative_intensity": 29, "raman_active": false, "kinetic_energy": "Y 57%, O 29%"}, {"frequency_cm-1": 180, "symmetry": "B3u (∥ a)", "relative_intensity": 6, "raman_active": false, "kinetic_energy": "Y 73%, Fe 24%"}, {"frequency_cm-1": 185, "symmetry": "Au", "relative_intensity": null, "raman_active": false, "kinetic_energy": "O 49%, Y 27%, Fe 23%"}, {"frequency_cm-1": 187, "symmetry": "B1u (∥ c)", "relative_intensity": 2, "raman_active": false, "kinetic_energy": "Y 61%, O 28%"}, {"frequency_cm-1": 190, "symmetry": "B2u (∥ b)", "relative_intensity": 11, "raman_active": false, "kinetic_energy": "Y 37%, Fe 26%, O 24%"}, {"frequency_cm-1": 196, "symmetry": "B1u (∥ c)", "relative_intensity": 28, "raman_active": false, "kinetic_energy": "Bi 39%, O 31%, Y 23%"}, {"frequency_cm-1": 219, "symmetry": "B3u (∥ a)", "relative_intensity": 23, "raman_active": false, "kinetic_energy": "O 68%, Fe 22%"}, {"frequency_cm-1": 222, "symmetry": "B3g", "relative_intensity": null, "raman_active": true, "kinetic_energy": "O 100%"}, {"frequency_cm-1": 237, "symmetry": "B1g", "relative_intensity": null, "raman_active": true, "kinetic_energy": "O 100%"}, {"frequency_cm-1": 237, "symmetry": "B2g", "relative_intensity": null, "raman_active": true, "kinetic_energy": "O 100%"}, {"frequency_cm-1": 247, "symmetry": "B1u (∥ c)", "relative_intensity": 8, "raman_active": false, "kinetic_energy": "Fe 43%, O 42%"}, {"frequency_cm-1": 253, "symmetry": "B3u (∥ a)", "relative_intensity": 17, "raman_active": false, "kinetic_energy": "O 46%, Fe 36%"}, {"frequency_cm-1": 260, "symmetry": "Ag", "relative_intensity": null, "raman_active": true, "kinetic_energy": "O 100%"}, {"frequency_cm-1": 270, "symmetry": "B2u (∥ b)", "relative_intensity": 0, "raman_active": false, "kinetic_energy": "O 93%"}, {"frequency_cm-1": 283, "symmetry": "B3g", "relative_intensity": null, "raman_active": true, "kinetic_energy": "O 100%"}, {"frequency_cm-1": 287, "symmetry": "B1u (∥ c)", "relative_intensity": 10, "raman_active": false, "kinetic_energy": "O 48%, Fe 29%"}, {"frequency_cm-1": 289, "symmetry": "Au", "relative_intensity": null, "raman_active": false, "kinetic_energy": "O 84%"}, {"frequency_cm-1": 293, "symmetry": "B2g", "relative_intensity": null, "raman_active": true, "kinetic_energy": "O 100%"}, {"frequency_cm-1": 310, "symmetry": "B2u (∥ b)", "relative_intensity": 5, "raman_active": false, "kinetic_energy": "O 93%"}, {"frequency_cm-1": 313, "symmetry": "B1u (∥ c)", "relative_intensity": 3, "raman_active": false, "kinetic_energy": "Y 78%"}, {"frequency_cm-1": 314, "symmetry": "B3u (∥ a)", "relative_intensity": 7, "raman_active": false, "kinetic_energy": "O 95%"}, {"frequency_cm-1": 318, "symmetry": "B1g", "relative_intensity": null, "raman_active": true, "kinetic_energy": "O 100%"}, {"frequency_cm-1": 319, "symmetry": "B2u (∥ b)", "relative_intensity": 99, "raman_active": false, "kinetic_energy": "Fe 42%, O 39%", "motion": "stretches Fe–O"}, {"frequency_cm-1": 322, "symmetry": "Ag", "relative_intensity": null, "raman_active": true, "kinetic_energy": "O 100%"}, {"frequency_cm-1": 330, "symmetry": "B1u (∥ c)", "relative_intensity": 80, "raman_active": false, "kinetic_energy": "O 40%, Fe 38%, Y 16%"}, {"frequency_cm-1": 342, "symmetry": "B3u (∥ a)", "relative_intensity": 100, "raman_active": false, "kinetic_energy": "O 68%"}, {"frequency_cm-1": 377, "symmetry": "B1u (∥ c)", "relative_intensity": 2, "raman_active": false, "kinetic_energy": "O 59%, Fe 25%"}, {"frequency_cm-1": 386, "symmetry": "Au", "relative_intensity": null, "raman_active": false, "kinetic_energy": "O 57%, Fe 24%"}, {"frequency_cm-1": 394, "symmetry": "B3g", "relative_intensity": null, "raman_active": true, "kinetic_energy": "O 100%"}, {"frequency_cm-1": 395, "symmetry": "B2g", "relative_intensity": null, "raman_active": true, "kinetic_energy": "O 100%"}, {"frequency_cm-1": 400, "symmetry": "B2u (∥ b)", "relative_intensity": 0, "raman_active": false, "kinetic_energy": "O 92%"}, {"frequency_cm-1": 404, "symmetry": "Ag", "relative_intensity": null, "raman_active": true, "kinetic_energy": "O 100%"}, {"frequency_cm-1": 416, "symmetry": "B1u (∥ c)", "relative_intensity": 4, "raman_active": false, "kinetic_energy": "O 86%"}, {"frequency_cm-1": 419, "symmetry": "B3u (∥ a)", "relative_intensity": 7, "raman_active": false, "kinetic_energy": "O 88%"}, {"frequency_cm-1": 428, "symmetry": "B1u (∥ c)", "relative_intensity": 2, "raman_active": false, "kinetic_energy": "O 87%"}, {"frequency_cm-1": 466, "symmetry": "B2g", "relative_intensity": null, "raman_active": true, "kinetic_energy": "O 100%", "motion": "stretches Fe–O"}, {"frequency_cm-1": 468, "symmetry": "Ag", "relative_intensity": null, "raman_active": true, "kinetic_energy": "O 100%"}, {"frequency_cm-1": 496, "symmetry": "B3u (∥ a)", "relative_intensity": 41, "raman_active": false, "kinetic_energy": "O 95%", "motion": "stretches Fe–O"}, {"frequency_cm-1": 510, "symmetry": "B3g", "relative_intensity": null, "raman_active": true, "kinetic_energy": "O 100%"}, {"frequency_cm-1": 526, "symmetry": "Ag", "relative_intensity": null, "raman_active": true, "kinetic_energy": "O 100%"}, {"frequency_cm-1": 529, "symmetry": "B2g", "relative_intensity": null, "raman_active": true, "kinetic_energy": "O 100%"}, {"frequency_cm-1": 531, "symmetry": "B1g", "relative_intensity": null, "raman_active": true, "kinetic_energy": "O 100%", "motion": "stretches Bi–O"}, {"frequency_cm-1": 558, "symmetry": "B1u (∥ c)", "relative_intensity": 32, "raman_active": false, "kinetic_energy": "O 95%", "motion": "stretches Bi–O"}, {"frequency_cm-1": 565, "symmetry": "B3g", "relative_intensity": null, "raman_active": true, "kinetic_energy": "O 100%", "motion": "stretches Bi–O"}, {"frequency_cm-1": 580, "symmetry": "B2u (∥ b)", "relative_intensity": 28, "raman_active": false, "kinetic_energy": "O 95%", "motion": "stretches Bi–O"}, {"frequency_cm-1": 617, "symmetry": "B3u (∥ a)", "relative_intensity": 4, "raman_active": false, "kinetic_energy": "O 96%", "motion": "stretches Bi–O and Fe–O"}, {"frequency_cm-1": 641, "symmetry": "Au", "relative_intensity": null, "raman_active": false, "kinetic_energy": "O 96%", "motion": "stretches Bi–O and Fe–O"}, {"frequency_cm-1": 649, "symmetry": "B2u (∥ b)", "relative_intensity": 2, "raman_active": false, "kinetic_energy": "O 97%", "motion": "stretches Bi–O"}, {"frequency_cm-1": 663, "symmetry": "Ag", "relative_intensity": null, "raman_active": true, "kinetic_energy": "O 100%", "motion": "stretches Bi–O and Fe–O"}, {"frequency_cm-1": 672, "symmetry": "B3g", "relative_intensity": null, "raman_active": true, "kinetic_energy": "O 100%", "motion": "stretches Bi–O"}, {"frequency_cm-1": 683, "symmetry": "B2g", "relative_intensity": null, "raman_active": true, "kinetic_energy": "O 100%", "motion": "stretches Fe–O and Bi–O"}]}}, "structure": {"cell": {"a": 7.291, "b": 7.432, "c": 10.373}, "sites": [["Y", "4a", 0, 0, 0], ["Y", "4c", 0.25, 0.25, 0.25], ["Bi", "4b", 0, 0, 0.5], ["Fe", "4d", 0.25, 0.25, 0.75], ["O", "4e", 0, 0.25, 0.1243], ["O", "4e", 0, 0.25, 0.4034], ["O", "4e", 0, 0.25, 0.8293], ["O", "16j", 0.2165, 0.0379, 0.6265]], "relaxed_in": "r²SCAN+U (U = 2.5 eV on Fe)", "starting_structure": "a guess, made by putting other elements into another crystal's structure, and relaxing or resizing it with learned potentials"}, "ground_state": {"method": "r²SCAN+U", "program": "dft", "energy_above_hull_meV_per_atom": 20, "magnetic_order": "antiferromagnetic"}, "notes_on_the_results": {"notes": ["The second strongest line, at 319 cm⁻¹, is 99% as strong as the strongest, so a small error could make them change places. No line or strength counts as a value, since the structure is unstable.", "The Born charges, as means over directions and each element's atoms, are 3.91 for Y, 4.85 for Bi, 4.16 for Fe and −2.40 for O. A line's dipole needn't follow from the mean Born charges, since their principal values run from −3.90 to −1.86 for O.", "An imaginary frequency means that in r²SCAN+U the crystal would distort along that vibration. Moving the atoms along the vibration at 56i cm⁻¹ would lower the space group to Ima2."]}, "run_times": {"this_property": ["r²SCAN+U finite-difference Γ-point phonons with their ground state (22 atoms, 72 k-points, spin-polarised): 10 min on 16 vCPUs (AMD EPYC).", "r²SCAN+U single point with Berry-phase polarisation, 24 runs (22 atoms, 5×5×5 k-mesh, spin-polarised): 16 to 63 s each on 16 vCPUs (AMD EPYC), summing to 14 min.", "HSE06 single point (22 atoms, 3×3×3 k-mesh, spin-polarised): 36 s on 16 vCPUs (AMD EPYC).", "HSE06 DFPT permittivity and Born charges with their ground state (22 atoms, 3×3×3 k-mesh, further k-points of its own for the field's response, spin-polarised): 6.1 min on 32 vCPUs (AMD EPYC).", "Together these used 9.7 vCPU-hours."]}}